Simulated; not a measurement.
{"formula": "Cs4SnBr6", "space_group": "R-3c", "property": "refractive index and optical absorption", "method": {"name": "r²SCAN+rVV10 by independent particles, moved to HSE06's gap, without excitons, local fields, phonons or spin–orbit coupling", "program": "dft", "known_error": "In our tests on 54 crystals with direct gaps over 1.2 eV, it missed the refractive index measured below the gap by 3% on average, while Abbe numbers were about a quarter too high, and absorption near the edge was often only half the measured."}, "notes": ["The onsets rest on HSE06's gap, which is too narrow in such halides, and leave out excitons, which lower a real edge and so take back part of that error. In our tests on five, that gap lay from 1.5 eV under the measured edge of absorption to 0.3 above it.", "The remaining notes are on the crystal's structure and ground state.", "The gap of a halide in r²SCAN+rVV10 is typically 25 to 35% too narrow, by our tests."], "caution": "Some of these results are doubtful; see the notes after them.", "structure": {"cell": {"a": 13.548, "c": 17.217}, "sites": [["Cs", "6a", 0, 0, 0.25], ["Cs", "18e", 0.3761, 0, 0.25], ["Sn", "6b", 0, 0, 0], ["Br", "36f", 0.0288, 0.193, 0.3992]], "relaxed_in": "r²SCAN+rVV10", "starting_structure": "a calculated one from the Materials Cloud three-dimensional crystals database, as copied in the data set Massive Atomic Diversity"}, "values": {"refractive_index_at_long_wavelengths": 1.83, "electronic_permittivity": 3.34, "refractive_index_at_589_nm": 1.89, "refractive_index_at_589_nm_by_polarisation": {"across c": 1.88, "along c": 1.89}, "birefringence_at_long_wavelengths": 0.01, "birefringence_at_589_nm": 0.011, "abbe_number": 18, "onset_of_direct_absorption_at_1_per_μm_eV": 4.14, "onset_above_band_gap_eV": 0.06, "onset_of_direct_absorption_at_10_per_μm_eV": 4.25, "direct_absorption_at_589_nm_per_μm": 0, "efficiency_of_an_ideal_solar_cell_0.5_μm_thick_by_direct_absorption_percent": 0.0}, "ground_state": {"method": "r²SCAN+rVV10", "program": "dft", "energy_above_hull_meV_per_atom": 0, "magnetic_order": "none"}, "notes_on_the_results": {"notes": ["Every transition is moved up by 0.53 eV, which makes the least direct gap 4.11 eV, as in HSE06. The band gap in HSE06 is 4.07 eV, and without phonons nothing is absorbed between the two.", "The transition across r²SCAN+rVV10's least direct gap, at Γ, is weak: its Kane energy 2|p|²/m is 0.58 eV, as a mean over polarisations (0.00 across c and 1.7 along c). The first transition at that point whose mean Kane energy is 1 eV or more lies 0.62 eV higher.", "Some polarisation reaches 1 per μm at 4.11 eV, and at 4.21 eV all of them do, a spread of 0.10 eV. By axis, it is first reached at 4.21 eV across c and 4.11 eV along c.", "Up to 11 eV, the mean ε₂, smoothed by 0.1 eV, has peaks of 4.8 at 4.4 eV, 5.7 at 6.1 eV and 3.4 at 8.2 eV.", "Spin–orbit coupling, which is left out, narrows the least direct gap by 0.12 eV, and may move the onsets by as much."]}, "run_times": {"this_property": ["HSE06 single point (22 atoms, 2×2×2 k-mesh): 16 s on 32 vCPUs (AMD EPYC).", "r²SCAN+rVV10 single point with independent-particle optics, 2 runs (22 atoms, 3×3×3 k-mesh): 22 s (1 k-point for the optics, 68 empty bands) and 5.0 min (151 empty bands, k·p interpolation between the k-points) on 16 vCPUs (AMD EPYC).", "Together these used 95 vCPU-minutes."]}}